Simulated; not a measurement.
{"formula": "YCrO4", "space_group": "I4_1/a", "property": "effective masses", "method": {"name": "r²SCAN+U without spin–orbit coupling or phonons, as the bare bands' conductivity masses, averaged over each edge's carriers at 300 K", "program": "The DFT code and BoltzTraP2 26.3.1"}, "notes": ["A carrier's mass is the harmonic mean over directions.", "The distance to the next band is the least at one k-point, among the states within 0.1 eV of the edge.", "The moments are held in their order, which a real crystal may have lost at 300 K. Another order, even of nearly the same energy, can halve or double a heavy mass.", "These masses can depend strongly on the U, and with the same U two codes differed by a quarter in one of our tests. Real carriers in such a crystal may hop as small polarons, which are left out.", "Coordinates of k are in the reciprocal axes of the conventional cell.", "The remaining notes are on the crystal's structure and ground state.", "A real form can lie above another if it is made at high pressure or temperature. DFT can also misrank two forms, as r²SCAN puts rutile above anatase, and hcp Co above bcc.", "r²SCAN+U can choose the wrong magnetic order, or give one to a crystal that really has none."], "caution": "Some of these results are doubtful; see the notes after them.", "structure": {"origin_choice": 2, "cell": {"a": 5.002, "c": 11.254}, "sites": [["Y", "4a", 0, 0.25, 0.125], ["Cr", "4b", 0, 0.25, 0.625], ["O", "16f", 0.1428, 0.0069, 0.2976]], "relaxed_in": "r²SCAN+U (U = 1 eV on Cr)", "starting_structure": "a calculated one from the Materials Project"}, "values": {"electron_mass_mₑ": 2.2, "electron_masses_by_direction_mₑ": {"in the ab plane": 1.7, "along c": 6.7}, "electron_density_of_states_mass_mₑ": 2.4, "effective_density_of_conduction_states_at_300_K_per_cm3": 9.3e+19, "conduction_bottom_at": "zone-boundary point k = (0, 0, 1)", "distance_to_the_next_conduction_band_of_its_spin_eV": 0.97, "hole_mass_mₑ": 6.0, "hole_masses_by_direction_mₑ": {"in the ab plane": 4.2, "along c": 42}, "hole_density_of_states_mass_mₑ": 13, "effective_density_of_valence_states_at_300_K_per_cm3": 1.2e+21, "valence_top_at": "near k = (0.08, 0.47, 0.03)", "distance_to_the_next_valence_band_of_its_spin_eV": 1.47}, "ground_state": {"method": "r²SCAN+U", "program": "dft", "energy_above_hull_meV_per_atom": 10, "magnetic_order": "antiferromagnetic", "kind_of_order_is_decided_in_this_method": false}, "notes_on_the_results": {"notes": ["The gap of these bands, 0.51 eV, is well under HSE06's, 2.19, but HSE06 can overstate the gaps of such compounds, so either may be the nearer.", "The real crystal may be a metal, without these band edges.", "The remaining notes are on the crystal's structure and ground state.", "The crystal lies 10 meV per atom above another structure of this formula, a measured one (COD 1008143) in space group I4_1/amd.", "The magnetic order is undecided, since the lowest states are too close to rank with confidence.", "The gap depends on the order: in r²SCAN+U and on the same k-points, another state, with a net moment of 1.0 μB per formula unit, has a gap that is 0.28 eV narrower.", "In our tests on oxides of tetravalent or pentavalent Cr, so narrow a gap in r²SCAN with a U was typically a quarter of HSE06's. So it may be several times too narrow, though the only one that we could set against measurement was too wide."], "on_the_method": {"known_error": "We have no test on magnets or on bands as narrow as its holes', whose masses depend strongly on the functional and the U, and whose real carriers often hop as small polarons."}}, "run_times": {"this_property": ["r²SCAN+U single point with band energies, 5 runs (12 atoms, 256 k-points, spin-polarised): from 10 s (bands at 67 k-points) to 31 s (bands at 320 k-points) on 16 vCPUs (AMD EPYC), summing to 1.8 min.", "r²SCAN+U single point with band energies (12 atoms, 256 k-points, bands at 1 k-point, spin-polarised): 20 s on 4 vCPUs (AMD EPYC).", "BoltzTraP2, band interpolation and Boltzmann transport (12 atoms, 4 bands, 335 irreducible k-points): 9 s on 4 vCPUs (AMD EPYC).", "Together these used 30 vCPU-minutes."]}}